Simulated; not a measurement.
{"material": "amorphous La₂Sr₂O₅ on monolayer MoS₂", "family": "amorphous insulators on monolayer channels", "design": {"channel": "MoS2", "host": "La", "guest": "Sr", "share": 0.5, "nitrogen": 0}, "what": "band alignment of amorphous La₂Sr₂O₅ and monolayer MoS₂, as the mean of 16 stacks", "method": "A stack is periodic, with one perfect trigonal prismatic sheet of 12 formula units between the two faces of a film of the insulator. The film was melted and quenched alone by the learned potential PET-MAD, with every mass set to 25 u, and four hydrogens on each face, which extra anions balance (two H₂O in an oxide). Restraints kept it within 21 Å, the anions apart, and each hydrogen on an anion near its face. That potential, with D3's dispersion, laid the sheet on the film and set the stack's height. Then r²SCAN+rVV10 relaxed its atoms for up to about eight steps at Γ, and r²SCAN at one other k-point lined up the sheet and the film's middle by the potentials at their atoms. The insulator's edges are medians over 6 cells of the glass alone, which PET-MAD quenched and r²SCAN relaxed. They are from PBE0 with 1/ε∞ of exact exchange, in one snapshot of PET-MAD's zero-point and 300 K vibrations. The sheet is cut from the 2H crystal, as r²SCAN+rVV10 relaxes that. Its edges are the free sheet's in HSE06, each moved as spin–orbit coupling moves r²SCAN's. The code is our DFT code, but for the crystal, the spin–orbit shifts and the glass's ε∞, which are VASP's. The optical permittivity is from r²SCAN in VASP.", "check_against_measurements": {"summary": "This method failed its check, against 20 barriers for holes by photoemission on MoS₂ and WS₂ of one or more layers. A change of insulator was 1.31 eV off (root mean square), where 0.5 was allowed and predicting no change gives 1.28. The values were 1.0 eV off, and the worst, one each of TiO₂ and ZnO, 2.5 eV. Three changes of channel on silica were 0.95 eV off, against 0.57. Six conduction edges by internal photoemission were from 0.4 eV too low to 1.4 eV too high. These figures are from before hydrogen was tethered to the anions in the melt. The channel's gap, which the barrier for electrons subtracts, is unchecked, as are the density, the permittivity and the bonds.", "properties": {}}, "caveats": ["The barriers rest on the dipoles of the film's faces, which the potential and the assumed amount of hydrogen set, and the standard errors leave that out. The potential feels no long-range field, and nothing keeps a film unpolarised. So a stack's barriers are for the film's middle, between faces whose own can differ by 2 eV. An insulator that is grown on a sheet may meet it quite differently, and its screening of the sheet's gap isn't included.", "A stack has a gap if r²SCAN gives it over 0.3 eV at its one k-point. The others are averaged in, and the mean is unsound if they are the majority.", "By our own rule, a cell is partly crystallised if its cations' strongest Bragg peak is over half a perfect crystal's. Glassy ones have 0.15 to 0.4 of it, and some lie between.", "The hybrid's gaps of these glasses can miss those of real films by about 2 eV either way. Silica's is 9.9 eV against a measured 8.9 (Afanas'ev and Stesmans, 2000).", "The quick quench leaves defects in some films, such as molecules of water, or silicon with under four anions."], "percent_of_stacks_with_a_gap": 12.5, "channel_gap_ev": 2.088, "values": {"electron_barrier_ev": null, "hole_barrier_ev": null, "insulator_gap_ev": 4.543, "density_g_cm3": 4.973, "optical_permittivity": 3.597}, "standard_errors_of_sampling": {"electron_barrier_ev": 0.107, "hole_barrier_ev": 0.044, "insulator_gap_ev": 0.088, "density_g_cm3": 0.043, "optical_permittivity": 0.026}, "standard_deviation_between_stacks_ev": 0.119, "with_the_glass_edges_from": {"r2scan": {"electron_barrier_ev": null, "hole_barrier_ev": null}, "hse06": {"electron_barrier_ev": null, "hole_barrier_ev": null}, "dielectric_dependent_pbe0_at_rest": {"electron_barrier_ev": null, "hole_barrier_ev": null}}, "partly_crystallised_but_counted_with_the_rest": {"stacks": "6 of 16", "cells_of_the_glass": "1 of 6"}, "estimate_for_four_sheets": {"how": "No such stack was calculated. Four free sheets' edges are placed by the potentials at their outermost sheet's atoms, in the monolayer's line-up. They are from a 6×6 k-mesh, which can widen the gap by about 0.1 eV.", "electron_barrier_ev": null, "hole_barrier_ev": null, "channel_gap_ev": 1.541}, "definitions": "The barrier for holes is the channel's valence edge less the insulator's, and that for electrons is the insulator's conduction edge less the channel's. By our own rule, the glass's valence edge passes over one filled level for every 20 anions, which in oxides usually puts it 0.2 to 0.7 eV under the highest, and with nitrogen can put it further. Its conduction edge passes over up to as many empty levels that are spread over fewer than ten atoms.", "notes_on_the_results": {"why_null": "Most of this design's stacks have no gap, so charge can cross their interfaces and pin the line-up. The mean barriers are left null, as are those of each stack with no gap."}, "run_times": ["r²SCAN and HSE06 on the channel in our DFT code, 2 runs (3 to 12 atoms): 8 to 30 s each on 16 vCPUs (AMD EPYC, Intel Xeon).", "melt, quench and vibrations of the glass with PET-MAD, 6 runs (99 atoms): 923 to 1,396 s each on 4 vCPUs (AMD EPYC, Intel Xeon).", "r²SCAN relaxation of the glass in our DFT code, 6 runs (99 atoms): 155 to 805 s each on 16 vCPUs (AMD EPYC, Intel Xeon).", "levels of the glass in our DFT code, once with HSE06 and twice with dielectric-dependent PBE0, 6 runs (99 atoms): 366 to 593 s each on 16 vCPUs (AMD EPYC).", "melt and quench of the film with PET-MAD, 16 runs (120 atoms): 720 to 1,402 s each on 4 vCPUs (AMD EPYC, Intel Xeon).", "relaxation of the sheet on the film with PET-MAD and D3, 16 runs (156 atoms): 242 to 757 s each on 4 vCPUs (AMD EPYC, Intel Xeon).", "r²SCAN+rVV10 relaxation of the stack in our DFT code, 16 runs (156 atoms): 91 to 302 s each on 16 vCPUs (AMD EPYC)."]}